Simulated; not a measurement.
{"material": "amorphous SiO₂/largely crystalline HfO₂ with an oxide layer of 50% Ca and 50% Sn", "family": "dipole layers between amorphous silica and largely crystalline hafnia", "design": {"dopant": "Sn", "codopant": "Ca", "share": 50}, "added_cations_1e14_per_cm2": {"Ca": 3.63, "Sn": 3.63}, "method": "Learned potentials made this structure. NEP89 quenched the two films, and PET-MAD relaxed them, and then, with every mass set to 25 u, melted the middle of the stack at 5000 K, held it at 3200 K for 4.5 ps, cooled it to 1400 K in 9 ps and then to 100 K, and relaxed it. r²SCAN at 500 eV (PAW, Γ point, dipole correction) then relaxed it for up to 12 steps, towards 0.12 eV/Å. Atoms tagged 0 stayed where the potentials put them, and those tagged 2 moved as one body. The undoped stacks' and crystalline oxides' values were calculated beforehand in the DFT code, with the same PAW files. A threshold shift is the vacuum step of a blank, which is the same stack with a layer of HfO₂, less this stack's.", "check_against_measurements": "This method missed its check: for six elements, differences between mean shifts were 0.32 V off, where 0.25 was allowed and predicting no change gives 0.44. That supports a large change's direction, and not its size. The other quantities are unchecked. No measured shift was compared for Ca. No measured shift was compared for Sn.", "limits": "There is no silicon channel, gate metal or fixed charge, and the layer was put at the interface by hand. The potentials have no explicit long-range electrostatics. PET-MAD's energies favour large dipoles more than r²SCAN's do, so it probably exaggerates differences between layers. The slab's free faces can set its gap. The melt's height is fixed by an assumed volume for each oxide, which the added thickness mostly repeats.", "note": "This is one small glass. Its step scatters from glass to glass by 0.6 to 1.2 V, depending on the layer, so only the mean of many is a prediction. A state's shares are as the DFT code divides it among the atoms, and another division would give other shares.", "zero_of_the_shifts": "The blank only adds HfO₂ to HfO₂, which should shift nothing, yet its vacuum step lies 0.26 ± 0.05 V from that of the stack with no layer, for an unknown cause. So the zero of these shifts is unsure by about that much, and those from the blank were mostly more negative than the measured ones.", "threshold_shift_of_all_cells_V": {"mean": -0.522, "standard_error": 0.074, "cells": 123, "mean_from_the_stack_with_no_layer": -0.273}, "r2SCAN": {"vacuum_step_hafnia_less_silica_eV": -0.999, "slab_gap_eV": 2.778, "highest_filled_state_shares": {"Si": 0.0, "O": 0.95, "Hf": 0.01, "Sn": 0.02, "Ca": 0.02}, "lowest_empty_state_shares": {"Si": 0.01, "O": 0.61, "Hf": 0.05, "Sn": 0.31, "Ca": 0.02}, "threshold_shift_V": -0.374, "largest_force_left_eV_per_angstrom": 0.076, "dopants": {"Ca": {"effective_coordination_number": 4.14, "oxygen_bond_angstrom": 2.338, "share_of_its_oxygens_on_Si": 0.5, "share_of_its_oxygens_on_Hf": 0.44}, "Sn": {"effective_coordination_number": 4.4, "oxygen_bond_angstrom": 1.992, "share_of_its_oxygens_on_Si": 0.13, "share_of_its_oxygens_on_Hf": 0.67}}, "Si_O_Si_bridges": 46, "oxygens_on_one_Si": 5, "O_O_bonds": 0}, "structure_from_the_learned_potentials": {"cell_angstrom": [10.5, 10.5, 29.0], "elements": "Si Si Si O Si O Si O O O O Si Si Si Si O O Si O Si Si O O Si O Si O O Si O O Si O Si O Si Si O Si Si Si O O O O O O O O Si O O O O Si O O O O O O O O O O O O O O O O O O Hf Hf O O O O O O O O O Hf O O O O O O O O Hf O O O Hf O Hf O O Hf O Hf Hf Hf O O O Hf O O Hf Hf O O Hf O O Hf Hf O O O Hf Hf O O Hf Hf O Hf O O O O Hf Hf O O Hf O O Sn O Sn Sn O O O O Sn O Ca O O Ca Ca Ca O O O O", "tags": "10111100011101110101110110100110100001000111000001010100100100000101011121111211211122212221211122121122112222222211222211212111121121211212122111111111111111111111", "positions_angstrom": [[3.685, 5.879, 11.094], [4.583, 10.281, 6.189], [5.767, 7.825, 11.072], [9.766, 10.298, 12.147], [10.432, 8.789, 12.03], [8.473, 3.922, 10.082], [7.96, 3.932, 8.575], [3.571, 0.845, 5.431], [2.392, 4.998, 7.693], [0.811, 1.855, 11.415], [5.952, 6.952, 9.706], [8.359, 6.622, 11.913], [2.43, 1.911, 5.948], [2.369, 1.913, 11.963], [4.87, 3.194, 10.442], [2.911, 0.718, 9.854], [4.439, 0.126, 7.792], [3.146, 4.398, 13.531], [9.932, 1.533, 7.448], [7.847, 3.561, 11.507], [9.777, 1.253, 11.326], [4.559, 4.775, 10.309], [4.771, 2.489, 8.97], [2.207, 10.013, 13.763], [6.314, 3.067, 11.225], [3.667, 1.329, 8.594], [2.951, 6.71, 9.885], [2.744, 3.464, 5.52], [8.448, 7.494, 6.746], [9.548, 7.539, 12.635], [4.514, 7.041, 11.846], [3.612, 7.319, 6.476], [2.368, 2.903, 13.349], [7.721, 10.218, 6.008], [0.664, 5.128, 5.827], [2.115, 6.365, 8.525], [6.062, 6.389, 8.215], [8.777, 2.335, 12.074], [2.249, 4.91, 6.068], [8.604, 1.15, 8.301], [9.87, 1.815, 5.844], [2.681, 5.25, 12.193], [0.16, 8.472, 10.428], [8.835, 6.592, 10.35], [9.361, 3.34, 5.506], [0.924, 1.578, 5.379], [7.606, 2.42, 8.116], [9.434, 7.773, 8.024], [8.337, 8.736, 5.706], [9.98, 7.299, 9.46], [4.711, 6.505, 7.354], [3.646, 2.653, 11.324], [7.852, 10.403, 7.62], [5.342, 9.307, 10.844], [9.651, 4.77, 6.25], [9.295, 4.494, 7.822], [0.626, 6.244, 9.103], [6.132, 10.405, 5.662], [3.072, 6.178, 5.42], [7.557, 6.463, 14.677], [4.128, 8.732, 5.89], [7.008, 7.414, 7.44], [8.808, 6.131, 5.916], [6.715, 4.896, 8.204], [2.352, 7.602, 7.486], [1.241, 0.332, 14.715], [8.712, 0.802, 5.264], [7.98, 5.025, 12.323], [2.51, 1.845, 7.575], [9.149, 0.956, 9.842], [7.042, 7.516, 12.028], [4.915, 1.341, 16.182], [8.583, 1.635, 23.662], [3.017, 6.859, 19.599], [8.19, 10.385, 19.566], [4.422, 5.081, 20.03], [1.538, 10.42, 17.975], [8.553, 3.386, 21.708], [7.16, 6.889, 17.762], [7.105, 3.407, 17.68], [0.898, 8.621, 23.736], [4.384, 8.578, 20.066], [9.629, 3.396, 18.274], [1.848, 1.649, 19.818], [4.707, 5.123, 22.192], [8.586, 8.627, 23.672], [8.55, 10.374, 21.716], [1.627, 3.329, 17.868], [5.827, 3.376, 21.896], [3.337, 1.628, 23.674], [8.556, 6.885, 21.706], [4.382, 1.618, 19.997], [0.583, 6.88, 21.907], [3.06, 3.349, 19.569], [7.195, 10.219, 14.756], [9.877, 8.429, 16.228], [3.338, 8.618, 23.662], [7.297, 6.876, 23.288], [1.852, 8.577, 19.706], [9.963, 5.131, 22.193], [1.894, 5.098, 19.779], [7.127, 5.129, 19.696], [7.291, 3.381, 23.288], [3.304, 6.857, 21.714], [8.281, 6.881, 19.645], [2.933, 10.358, 19.617], [9.963, 8.626, 22.205], [3.297, 10.38, 21.717], [3.298, 3.368, 21.708], [3.336, 5.114, 23.668], [9.964, 1.629, 22.2], [0.896, 1.629, 23.73], [0.894, 5.129, 23.726], [7.294, 10.378, 23.296], [5.622, 8.65, 18.323], [4.49, 3.373, 18.123], [0.575, 3.379, 21.91], [2.048, 10.374, 23.306], [6.148, 8.624, 23.72], [0.576, 10.376, 21.922], [8.191, 3.37, 19.671], [5.648, 5.075, 18.212], [6.142, 5.127, 23.718], [4.465, 6.811, 18.189], [8.584, 5.135, 23.659], [0.454, 5.138, 18.352], [5.519, 1.506, 18.154], [6.817, 10.345, 17.977], [7.086, 1.684, 19.672], [2.046, 6.871, 23.299], [0.341, 8.695, 18.244], [9.686, 5.137, 16.362], [4.706, 1.628, 22.198], [9.678, 8.671, 19.998], [6.144, 1.634, 23.721], [9.632, 1.6, 20.069], [7.133, 8.573, 19.789], [4.714, 8.622, 22.196], [0.351, 1.594, 18.397], [5.822, 10.378, 21.912], [10.101, 1.966, 16.218], [2.047, 3.375, 23.297], [5.829, 6.873, 21.897], [9.706, 5.157, 20.066], [6.324, 4.898, 14.598], [7.564, 3.38, 14.75], [8.704, 3.375, 16.356], [5.353, 10.121, 15.273], [5.317, 5.306, 16.219], [4.806, 4.395, 13.434], [9.701, 6.86, 18.221], [1.374, 8.859, 12.818], [8.631, 6.901, 16.286], [5.194, 8.476, 16.351], [1.947, 2.474, 15.598], [1.713, 6.811, 17.822], [2.641, 4.888, 14.957], [3.18, 9.306, 10.75], [9.358, 10.447, 15.232], [3.518, 6.801, 16.037], [3.548, 9.376, 14.427], [4.32, 10.299, 18.217], [2.786, 0.442, 12.519], [9.554, 10.422, 18.086]]}, "structure_after_r2SCAN": {"cell_angstrom": [10.5, 10.5, 29.0], "elements": "Si Si Si O Si O Si O O O O Si Si Si Si O O Si O Si Si O O Si O Si O O Si O O Si O Si O Si Si O Si Si Si O O O O O O O O Si O O O O Si O O O O O O O O O O O O O O O O O O Hf Hf O O O O O O O O O Hf O O O O O O O O Hf O O O Hf O Hf O O Hf O Hf Hf Hf O O O Hf O O Hf Hf O O Hf O O Hf Hf O O O Hf Hf O O Hf Hf O Hf O O O O Hf Hf O O Hf O O Sn O Sn Sn O O O O Sn O Ca O O Ca Ca Ca O O O O", "tags": "10111100011101110101110110100110100001000111000001010100100100000101011121111211211122212221211122121122112222222211222211212111121121211212122111111111111111111111", "positions_angstrom": [[3.542, 5.769, 11.093], [4.583, 10.281, 6.189], [5.64, 7.682, 11.119], [9.592, 10.185, 12.121], [10.287, 8.704, 11.965], [8.493, 3.854, 10.07], [7.96, 3.932, 8.575], [3.571, 0.845, 5.431], [2.392, 4.998, 7.693], [0.728, 1.545, 11.082], [5.885, 6.88, 9.718], [8.287, 6.521, 11.851], [2.43, 1.911, 5.948], [2.34, 1.62, 11.556], [4.872, 3.142, 10.479], [2.858, 0.776, 9.902], [4.439, 0.126, 7.792], [2.596, 4.14, 13.254], [9.932, 1.533, 7.448], [7.884, 3.513, 11.508], [9.684, 1.121, 11.273], [4.435, 4.685, 10.313], [4.771, 2.489, 8.97], [2.017, 9.873, 13.628], [6.324, 3.097, 11.24], [3.667, 1.329, 8.594], [2.949, 6.716, 9.871], [2.744, 3.464, 5.52], [8.448, 7.494, 6.746], [9.421, 7.468, 12.598], [4.416, 6.852, 11.901], [3.612, 7.319, 6.476], [1.965, 2.654, 12.939], [7.721, 10.218, 6.008], [0.664, 5.128, 5.827], [2.115, 6.365, 8.525], [6.062, 6.389, 8.215], [8.79, 2.263, 12.065], [2.249, 4.91, 6.068], [8.604, 1.15, 8.301], [9.87, 1.815, 5.844], [2.323, 5.149, 11.958], [0.065, 8.434, 10.374], [8.768, 6.532, 10.288], [9.361, 3.34, 5.506], [0.924, 1.578, 5.379], [7.606, 2.42, 8.116], [9.434, 7.773, 8.024], [8.337, 8.736, 5.706], [9.938, 7.233, 9.436], [4.711, 6.505, 7.354], [3.741, 2.464, 11.376], [7.852, 10.403, 7.62], [5.15, 9.148, 10.896], [9.651, 4.77, 6.25], [9.295, 4.494, 7.822], [0.623, 6.218, 9.09], [6.132, 10.405, 5.662], [3.072, 6.178, 5.42], [6.814, 6.004, 14.663], [4.128, 8.732, 5.89], [7.008, 7.414, 7.44], [8.808, 6.131, 5.916], [6.715, 4.896, 8.204], [2.352, 7.602, 7.486], [0.991, 0.157, 14.546], [8.712, 0.802, 5.264], [8.088, 4.947, 12.307], [2.51, 1.845, 7.575], [8.99, 0.845, 9.833], [6.948, 7.372, 12.014], [4.589, 0.737, 16.092], [7.672, 0.963, 23.558], [2.18, 6.198, 19.494], [7.387, 9.718, 19.457], [3.554, 4.429, 19.911], [0.738, 9.732, 17.859], [7.642, 2.714, 21.604], [6.382, 6.194, 17.666], [6.352, 2.851, 17.563], [-0.012, 7.949, 23.632], [3.518, 7.935, 19.954], [8.84, 2.717, 18.148], [1.002, 1.006, 19.658], [3.796, 4.452, 22.088], [7.676, 7.956, 23.568], [7.639, 9.703, 21.612], [0.845, 2.739, 17.71], [4.916, 2.705, 21.792], [2.426, 0.956, 23.57], [7.645, 6.214, 21.602], [3.508, 0.941, 19.916], [-0.328, 6.208, 21.802], [2.228, 2.689, 19.449], [6.805, 9.533, 14.693], [9.242, 7.766, 16.153], [2.428, 7.947, 23.558], [6.386, 6.205, 23.184], [1.013, 7.917, 19.629], [9.052, 4.46, 22.089], [1.042, 4.43, 19.711], [6.266, 4.462, 19.638], [6.381, 2.709, 23.184], [2.393, 6.185, 21.61], [7.427, 6.203, 19.548], [2.116, 9.707, 19.493], [9.052, 7.955, 22.101], [2.387, 9.708, 21.613], [2.388, 2.696, 21.604], [2.426, 4.443, 23.564], [9.053, 0.957, 22.096], [-0.015, 0.958, 23.626], [-0.017, 4.457, 23.622], [6.384, 9.707, 23.192], [4.809, 7.993, 18.24], [3.708, 2.691, 18.041], [-0.336, 2.707, 21.806], [1.137, 9.703, 23.202], [5.237, 7.953, 23.616], [-0.334, 9.704, 21.818], [7.388, 2.721, 19.551], [4.826, 4.415, 18.14], [5.231, 4.456, 23.613], [3.657, 6.175, 18.09], [7.673, 4.464, 23.555], [-0.346, 4.473, 18.272], [4.742, 0.84, 18.075], [6.037, 9.647, 17.904], [6.265, 1.042, 19.538], [1.136, 6.199, 23.195], [-0.457, 8.044, 18.18], [8.95, 4.491, 16.246], [3.796, 0.957, 22.094], [8.816, 8.021, 19.895], [5.234, 0.962, 23.617], [8.798, 0.934, 19.938], [6.286, 7.889, 19.703], [3.804, 7.951, 22.091], [-0.447, 0.932, 18.24], [4.911, 9.706, 21.808], [9.347, 1.367, 16.034], [1.136, 2.703, 23.193], [4.918, 6.201, 21.793], [8.835, 4.468, 19.952], [5.629, 4.436, 14.617], [6.879, 2.931, 14.583], [7.927, 2.742, 16.236], [4.981, 9.506, 15.234], [4.469, 4.652, 16.151], [4.244, 4.25, 13.285], [8.893, 6.205, 18.147], [1.225, 8.704, 12.704], [7.936, 6.288, 16.242], [4.538, 7.851, 16.24], [1.018, 2.332, 15.228], [0.914, 6.139, 17.743], [1.907, 4.556, 14.638], [3.031, 9.144, 10.694], [8.89, 9.783, 15.1], [2.78, 6.256, 15.941], [3.269, 9.089, 14.249], [3.515, 9.659, 18.079], [2.657, 0.235, 12.374], [8.755, 9.773, 17.959]]}, "run_times": ["melt and quench of 2 cells with the learned potential PET-MAD, 64 runs (164 atoms): 2,916 to 5,098 s each on 4 vCPUs (AMD EPYC, Intel Xeon).", "r²SCAN relaxation, 128 runs (164 atoms): 119 to 1,020 s each on 16 vCPUs (AMD EPYC, Intel Xeon).", "HSE06 single point, 2 runs (164 atoms): 821 to 843 s each on 16 vCPUs (Intel Xeon)."]}